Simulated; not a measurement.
{"formula": "MnF2", "space_group": "P4_2/mnm", "property": "a magnetic insulator's quasiparticle gap, and each spin's band edges", "method": {"name": "spin-polarised G₀W₀, starting from the crystal as relaxed in r²SCAN+U (U = 1.7 eV on Mn)", "program": "VASP 6.6.1; our DFT code", "settings": {"start": "HSE06"}, "as_run": ["G₀W₀ from HSE06, by VASP, on its structure and magnetic order from r²SCAN+U, with the screening's full dependence on frequency and without spin–orbit coupling or phonons. The d orbitals of Mn are filled as in the ground state, but neither HSE06 nor G₀W₀ has a U.", "The shifts are those of like states in self-consistent r²SCAN+U, at the edges' k-points and others near them in energy. That run has a U of 4 eV, starts from the collinear filling of the d orbitals, and tries no other."], "by_quantity": ["band gap, least direct gap: G₀W₀ from HSE06", "band gap: G₀W₀ from HSE06 with spin–orbit coupling"], "spin_orbit_shift_from": {"band gap": "r²SCAN+U"}, "in_general": "One step of many-body perturbation theory corrects each spin's band edges, in the ground state's magnetic order. Multiplets and phonons are left out, as is spin–orbit coupling unless named. Against 15 magnets' measured, mostly optical gaps, G₀W₀ from r²SCAN missed by 0.35 eV on average. From HSE06 it was near for Mn²⁺, and otherwise 0.8–1.8 eV too wide. In one more, nearly gapless in r²SCAN, both were far too narrow. VASP calculates every self-energy. Our own scripts extrapolate its results in mesh and basis, carry the basis's effect from state to state by a fit, interpolate between k-points, and add spin–orbit shifts from r²SCAN+U, or else PBEsol+U.", "caveats": ["In tests on several magnets, a second GW code with other pseudopotentials gave gaps up to 0.6 eV wider or narrower, which the stated numerical error doesn't cover."]}, "notes": ["G₀W₀ from HSE06, by VASP, on its structure and magnetic order from r²SCAN+U, with the screening's full dependence on frequency and without spin–orbit coupling or phonons. The d orbitals of Mn are filled as in the ground state, but neither HSE06 nor G₀W₀ has a U."], "structure": {"cell": {"a": 4.887, "c": 3.319}, "sites": [["Mn", "2a", 0, 0, 0], ["F", "4f", 0.3051, 0.3051, 0]], "relaxed_in": "r²SCAN+U (U = 1.7 eV on Mn)", "starting_structure": "a measured one from the Crystallography Open Database"}, "values": {"band_gap_by_G₀W₀_from_HSE06_in_eV": 7.22, "least_direct_gap_within_one_spin_by_G₀W₀_from_HSE06_in_eV": 7.24, "splitting_of_the_conduction_edge_between_the_spins_by_G₀W₀_from_HSE06_in_eV": 0, "splitting_of_the_valence_edge_between_the_spins_by_G₀W₀_from_HSE06_in_eV": 0, "edges_in_opposite_spins_by_G₀W₀_from_HSE06": false, "band_gap_of_the_HSE06_run_from_which_G₀W₀_starts_in_eV": 4.77, "margin_from_the_conduction_edge_up_to_the_lowest_empty_d_level_by_G₀W₀_from_HSE06_in_eV": 2.72, "band_gap_by_G₀W₀_from_HSE06_with_spin–orbit_coupling_in_eV": 7.23, "splitting_of_the_conduction_edge_between_the_spins_by_G₀W₀_from_HSE06_with_spin–orbit_coupling_in_eV": 0, "margin_from_the_conduction_edge_up_to_the_lowest_empty_d_level_by_G₀W₀_from_HSE06_with_spin–orbit_coupling_in_eV": 2.7}, "notes_on_the_results": {"notes": ["Band gap by G₀W₀: 7.22 eV, indirect, from X to Γ. The least direct gap is 7.24 eV, at Γ. Other k-points, in another valley or along a flat band, lie so near an edge in energy that whether the gap is direct is too close to tell.", "By their charge within the atoms' spheres, the states at the top are 70% Mn d and 26% F p, and those at the bottom 12% F s and 12% Mn s. At the bottom, most of the charge lies between the spheres. At the k-points that were calculated, the lowest empty level with 35% or more of its charge in d orbitals lies 2.72 eV above the bottom. It has 66% in them, with most on Mn. In HSE06 that margin is 1.70 eV. In these runs HSE06's own gap is 4.77 eV. The electrons' permittivity ε∞, in the RPA on HSE06's orbitals, is 2.1 on the finest mesh. The quasiparticles' weights Z are 0.82 at the top and 0.89 at the bottom.", "Convergence: meshes of 8 and 16 k-points, with the screening and the empty bands cut off at 100 eV, put the two edge states 6.82 eV apart. Extrapolating the mesh changes that by −0.02 eV, and extrapolating the basis by +0.42 eV. These steps are numerical, and only their sum is G₀W₀'s gap. The basis's effect was found by G₀W₀ from r²SCAN+U on a coarse mesh, with cutoffs of up to 400 eV, and carried to these states by a fit on their orbitals. The gap's numerical error is about ±0.13 eV, mostly from the basis.", "With spin–orbit coupling and the spins along c, the gap is 7.23 eV and the lowest empty d level lies 2.70 eV above the bottom. The shifts are those of like states in self-consistent r²SCAN+U, at the edges' k-points and others near them in energy. That run has a U of 4 eV, starts from the collinear filling of the d orbitals, and tries no other."], "on_the_method": {"caveats": ["The gap's numerical error is about ±0.13 eV, mostly from the basis."], "uncertainty_of_the_calculation": {"band gap": "0.13 eV"}}}, "run_times": {"this_calculation": ["Our DFT code, r²SCAN+U single point with band energies (6 atoms, 448 k-points, bands at 3 k-points, spin-polarised): 46 s on 4 vCPUs (Intel Xeon)."]}}